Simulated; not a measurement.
{"formula": "YP5O14", "space_group": "C2/c", "property": "point defect", "of": {"defect": "Cl on O's site", "site": ["O", "8f", 0.0769, 0.0655, 0.087]}, "method": {"name": "HSE06 supercell at one k-point, with the atoms held where r²SCAN left them after a search in PBEsol, and corrected for its size", "program": "VASP 6.6.1, with our DFT code for the band gap and the permittivities, and pydefect 0.10.1 for the correction"}, "notes": ["Charges from +1 to −1 were calculated, in a supercell of 80 atoms whose images lie 9.1 Å apart. There, at one mean-value k-point, away from Γ, VASP relaxed 13 defect structures with PBEsol, and then, with r²SCAN, the best at each charge that the defect held. A relaxation stops, often at its first step in the second functional, once it is predicted to gain under 4 meV more in the first or 8 meV in the second, and that gain is counted. One that runs out of steps may have up to 50 meV left. The size correction (after Kumagai and Oba) uses a static permittivity of 5.6 to 6.1 by axis. Of three sites it is on the one that is lowest at a charge of +1, by 0.30 and 1.63 eV in PBEsol. Its other charges were started only there, and on another site its levels may differ. Of the 14 sites that O has, only three were calculated.", "Only the nearest neighbours are listed, so longer bonds may be left out.", "The remaining notes are on the crystal's structure and ground state.", "The gap in r²SCAN is typically 20 to 30% too narrow, by our tests."], "caution": "Some of these results are doubtful; see the notes after them.", "values": {"host_band_gap_eV": 7.5, "stable_charges": [1, -1], "transition_levels": [{"charges": "+1/-1", "above_valence_band_eV": 4.16, "below_conduction_band_eV": 3.33}]}, "structure": {"cell": {"a": 12.919, "b": 12.791, "c": 12.467, "beta": 91.43}, "sites": [["Y", "4e", 0, 0.0201, 0.25], ["Y", "4e", 0, 0.4684, 0.25], ["P", "8f", 0.0239, 0.3486, 0.5336], ["P", "8f", 0.146, 0.034, 0.9996], ["P", "8f", 0.1488, 0.1683, 0.6029], ["P", "8f", 0.1779, 0.2483, 0.2605], ["P", "8f", 0.1823, 0.3632, 0.8906], ["O", "8f", 0.0239, 0.3983, 0.4273], ["O", "8f", 0.0602, 0.4028, 0.6327], ["O", "8f", 0.0769, 0.0655, 0.087], ["O", "8f", 0.0855, 0.2393, 0.5223], ["O", "8f", 0.0899, 0.1287, 0.693], ["O", "8f", 0.0918, 0.3019, 0.9437], ["O", "8f", 0.113, 0.038, 0.8863], ["O", "8f", 0.1161, 0.1549, 0.2844], ["O", "8f", 0.1291, 0.3491, 0.2322], ["O", "8f", 0.1527, 0.4516, 0.8219], ["O", "8f", 0.1935, 0.0822, 0.5273], ["O", "8f", 0.2419, 0.2731, 0.8348], ["O", "8f", 0.2441, 0.2375, 0.636], ["O", "8f", 0.2496, 0.3966, 0.9916]], "relaxed_in": "r²SCAN", "starting_structure": "a calculated one from the Materials Project"}, "ground_state": {"method": "r²SCAN", "program": "our DFT code", "energy_above_hull_meV_per_atom": 0, "magnetic_order": "none"}, "notes_on_the_results": {"notes": ["VASP then ran HSE06 on three of the defect's structures and on the perfect cell, with the atoms held. Those are the states that were stable in r²SCAN or might become so, and the hybrid hasn't tested any other charge. The valence-band top is the perfect cell's highest level, moved by r²SCAN's step from its k-point to the true top, and the gap of 7.5 eV is HSE06's by our DFT code.", "As the Fermi level rises through the gap, the defect's charge goes from +1 to −1. (+1/−1) lies 4.16 eV above the valence-band top and 3.33 eV below the conduction-band bottom. It takes more than one electron at once (negative U), and there the charge 0 lies 0.54 eV higher.", "Counting from the valence-band top, the study from r²SCAN's energies, in the same gap, has (+1/−1) at 4.08 eV.", "At a charge of +1, it has 1 P at 1.97 Å, where O had 1 P at 1.48 Å, and lies 0.6 Å off the site. At a charge of −1, it has 1 Y at 2.56 Å and 7 O at 2.86 to 3.08 Å, where O had 1 P at 1.48 Å, 1 Y at 2.36 Å and 5 O at 2.52 to 3.21 Å (of which 1 P is now 3.42 Å away), and lies 0.7 Å off the site, and one P atom has moved 1.6 Å away from the defect's site.", "HSE06 often makes so wide a gap too narrow, by a few tenths of an eV or, in the widest, by over 2 eV, so levels may lie further from one edge or both than is given, and one just inside the true gap may be missed."], "on_the_method": {"known_error": "Twenty donors' levels were 0.13 eV from measured ones on average, but the eight deeper than 0.1 eV were 0.3 off and the worst 1.2."}}, "run_times": {"this_property": ["Our DFT code, r²SCAN single point (80 atoms, 12 k-points): 15 s on 16 vCPUs (AMD EPYC).", "Our DFT code, HSE06 single point with band energies (80 atoms, 9 k-points, bands at 1 k-point): 5.8 min on 32 vCPUs (AMD EPYC).", "Our DFT code, r²SCAN single point with band energies (80 atoms, 30 k-points, bands at 4 k-points): 22 s on 16 vCPUs (AMD EPYC).", "Our DFT code, r²SCAN DFPT Γ-point phonons, permittivity and Born charges with their ground state (80 atoms, 12 k-points, further k-points of its own for the field's response): 7.9 min on 16 vCPUs (AMD EPYC).", "pydefect, finite-size charge corrections, 14 runs: 2 s each on 4 vCPUs, summing to 28 s.", "Its runs, timed or not, include those on the perfect crystal, and the semilocal search for the defect's structures."]}}